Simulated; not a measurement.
{"material": "amorphous Dy₀.₆Er₀.₄O₁.₅ on 4H-SiC", "family": "amorphous insulators on GaN and silicon carbide", "design": {"channel": "4H-SiC", "host": "Dy", "guest": "Er", "share": 0.4, "nitrogen": 0}, "what": "one cell of amorphous Dy₀.₆Er₀.₄O₁.₅", "formula": "Dy24Er16O60", "method": "Quenched from the melt with the learned potential PET-MAD, which also gave the vibrations, and relaxed with its cell in r²SCAN (our DFT code). The gap with vibrations is from one snapshot, so its difference from the gap at rest is noisy. A gap is at Γ. It passes over one filled level for every 20 anions, and up to as many empty ones that are spread over fewer than ten atoms. The optical permittivity is from r²SCAN in VASP.", "check_against_measurements": {"summary": "Barriers for holes were compared with 18 photoemission values from three groups, mostly of simple oxides on GaN. A change of insulator within one group's values was 0.63 eV off, against 1.03 eV for predicting no change, but among the metal oxides alone it was hardly better than predicting no change. Barriers for electrons failed the same check (1.6 eV off, no better than no change), and oxynitrides, the interface's own dipole and the other properties are unchecked.", "properties": {"barrier for holes": {"bar": "missed, with an error in a change of 0.63 eV, where 0.5 was allowed and predicting no change gives 1.03", "least_change_taken_as_resolved": "0.65 eV"}}, "failed": {"barrier for electrons": "an error in a change of 1.63 eV, against a bar of 0.50 and 1.60 for predicting no change"}}, "known_limit": "Against 12 measured cases on GaN and SiC, ten of this method's conduction edges were within about 0.8 eV, as often high as low. MgO's was about 3 eV too low, and that of an oxide of Al and Ti 1.5 eV too high. So a change in the barrier for electrons between insulators was no better than predicting none. Where our DFT code holds a lanthanide's 4f shell in the core, it uses pslibrary's PAW files with an added f projector. That projector was set by agreement with VASP, so a repeat in VASP isn't wholly independent.", "caveats": ["The learned potential treated Dy as Y. DFT has Dy with its 4f shell in the core, so the edges leave out any 4f levels.", "The learned potential treated Er as Y. DFT has Er with its 4f shell in the core, so the edges leave out any 4f levels.", "By our own rule, a cell is partly crystallised if its cations' strongest Bragg peak is over half a perfect crystal's. Glassy ones have 0.15 to 0.4 of it, and some lie between.", "The hybrid's gaps of these glasses can miss those of real films by about 2 eV either way. Silica's is 9.9 eV against a measured 8.9 (Afanas'ev and Stesmans, 2000), and MgO's barriers on GaN are 2.3 eV for holes and 0.1 for electrons, against a measured 1.2 and 2.8 (Supardan and colleagues, 2019)."], "quench_ps": 14.1, "partly_crystallised": false, "density_g_cm3": 8.633, "optical_permittivity_zz": 3.901, "gap_ev": {"r2scan": 4.025, "hse06": 5.024, "dielectric_dependent_pbe0": 5.813, "dielectric_dependent_pbe0_with_vibrations": 5.378}, "cations": {"Dy": {"anions_around": 6.125, "median_bond_angstrom": 2.286}, "Er": {"anions_around": 6.312, "median_bond_angstrom": 2.265}}, "largest_force_left_ev_angstrom": 0.021, "structure_from_learned_potential": {"lattice_angstrom": [[11.404, 0.0, 0.0], [0.0, 11.404, 0.0], [0.0, 0.0, 11.404]], "sites_fractional": [["O", 0.6956, 0.783, 0.1489], ["Dy", 0.7452, 0.0714, 0.4191], ["Dy", 0.0521, 0.2536, 0.0282], ["O", 0.6586, 0.4182, 0.2247], ["Dy", 0.2299, 0.8919, 0.5173], ["O", 0.4194, 0.5021, 0.9058], ["Er", 0.7576, 0.8434, 0.7152], ["Dy", 0.5251, 0.4399, 0.0667], ["O", 0.5669, 0.4214, 0.7206], ["Er", 0.4878, 0.4956, 0.5563], ["Dy", 0.2433, 0.2533, 0.5377], ["O", 0.4335, 0.7741, 0.8931], ["O", 0.9174, 0.3765, 0.1064], ["O", 0.6559, 0.7911, 0.8835], ["O", 0.3674, 0.8162, 0.4043], ["Dy", 0.2263, 0.5196, 0.9655], ["O", 0.6612, 0.1198, 0.2316], ["O", 0.3539, 0.2059, 0.6964], ["Dy", 0.4118, 0.9894, 0.3225], ["O", 0.1275, 0.2322, 0.3847], ["O", 0.6991, 0.5529, 0.9577], ["Dy", 0.5103, 0.1367, 0.083], ["O", 0.4987, 0.6349, 0.1471], ["O", 0.0391, 0.7014, 0.3109], ["O", 0.8748, 0.1243, 0.0448], ["O", 0.6475, 0.2741, 0.0141], ["O", 0.9525, 0.6108, 0.0523], ["O", 0.3247, 0.0674, 0.4826], ["O", 0.3811, 0.066, 0.9145], ["Dy", 0.7767, 0.2686, 0.1726], ["Er", 0.0351, 0.5185, 0.2048], ["Er", 0.0916, 0.7855, 0.1362], ["O", 0.1919, 0.7155, 0.5865], ["O", 0.1768, 0.9347, 0.2283], ["O", 0.4511, 0.6581, 0.653], ["O", 0.4113, 0.2884, 0.0158], ["Er", 0.7722, 0.973, 0.1397], ["O", 0.7366, 0.7112, 0.4069], ["Dy", 0.8675, 0.4567, 0.9471], ["Er", 0.5721, 0.6137, 0.8136], ["O", 0.872, 0.4131, 0.6137], ["O", 0.9192, 0.8705, 0.0659], ["O", 0.415, 0.4295, 0.2277], ["Er", 0.7095, 0.3009, 0.6349], ["Dy", 0.0508, 0.0698, 0.2999], ["O", 0.1556, 0.1615, 0.1567], ["Er", 0.3471, 0.607, 0.2722], ["Dy", 0.9915, 0.9572, 0.9105], ["Dy", 0.2482, 0.0182, 0.0616], ["O", 0.3905, 0.357, 0.4682], ["Dy", 0.9097, 0.8122, 0.4121], ["Er", 0.4622, 0.2921, 0.8281], ["O", 0.5076, 0.6158, 0.3991], ["Dy", 0.5373, 0.311, 0.35], ["O", 0.1034, 0.1727, 0.6619], ["O", 0.8198, 0.9258, 0.547], ["Er", 0.9593, 0.3158, 0.4489], ["Er", 0.5135, 0.9446, 0.8387], ["O", 0.1976, 0.4977, 0.332], ["O", 0.1555, 0.8796, 0.98], ["O", 0.885, 0.2008, 0.3168], ["O", 0.584, 0.9158, 0.6649], ["Er", 0.8075, 0.7261, 0.9957], ["Dy", 0.6508, 0.6125, 0.2682], ["O", 0.5676, 0.9626, 0.43], ["O", 0.4169, 0.1796, 0.2559], ["Dy", 0.2611, 0.3113, 0.2435], ["O", 0.6092, 0.1941, 0.4965], ["Dy", 0.5238, 0.7992, 0.0614], ["Dy", 0.0115, 0.3333, 0.7221], ["Er", 0.4922, 0.0758, 0.592], ["Dy", 0.7477, 0.1492, 0.8905], ["Dy", 0.7949, 0.5658, 0.5306], ["Dy", 0.0996, 0.5776, 0.4747], ["O", 0.1593, 0.3976, 0.107], ["O", 0.4293, 0.9503, 0.1339], ["O", 0.0605, 0.4055, 0.8885], ["O", 0.1147, 0.4059, 0.5724], ["Dy", 0.2348, 0.0672, 0.7736], ["O", 0.8704, 0.9636, 0.3012], ["O", 0.1171, 0.1107, 0.9182], ["Er", 0.315, 0.7399, 0.7506], ["O", 0.8535, 0.182, 0.5557], ["O", 0.9362, 0.4895, 0.3782], ["O", 0.1736, 0.6383, 0.8278], ["O", 0.0564, 0.9582, 0.4653], ["Dy", 0.045, 0.7288, 0.7248], ["O", 0.6861, 0.6695, 0.6534], ["O", 0.8394, 0.3044, 0.8222], ["O", 0.3449, 0.9266, 0.6896], ["O", 0.0918, 0.9198, 0.7264], ["Er", 0.9633, 0.0372, 0.6225], ["O", 0.9484, 0.6815, 0.5656], ["O", 0.6541, 0.431, 0.4862], ["Er", 0.5515, 0.7809, 0.5067], ["O", 0.597, 0.1627, 0.7576], ["O", 0.8509, 0.0172, 0.7865], ["O", 0.2173, 0.638, 0.121], ["O", 0.6326, 0.0092, 0.9888], ["O", 0.9014, 0.779, 0.8341]]}, "structure_after_r2scan": {"lattice_angstrom": [[11.223, -0.085, -0.167], [-0.085, 11.233, -0.232], [-0.167, -0.232, 11.506]], "sites_fractional": [["O", 0.6951, 0.7876, 0.1414], ["Dy", 0.7437, 0.0702, 0.4205], ["Dy", 0.0525, 0.2542, 0.0299], ["O", 0.6609, 0.4225, 0.2264], ["Dy", 0.2311, 0.8897, 0.5117], ["O", 0.4236, 0.4999, 0.9026], ["Er", 0.7594, 0.8403, 0.7122], ["Dy", 0.5224, 0.439, 0.0673], ["O", 0.5695, 0.4252, 0.7153], ["Er", 0.493, 0.4942, 0.5499], ["Dy", 0.246, 0.2516, 0.5441], ["O", 0.436, 0.7663, 0.8838], ["O", 0.9187, 0.3814, 0.1077], ["O", 0.6589, 0.7915, 0.8732], ["O", 0.3652, 0.8046, 0.3993], ["Dy", 0.2263, 0.5219, 0.9662], ["O", 0.6574, 0.1246, 0.2309], ["O", 0.359, 0.2042, 0.7003], ["Dy", 0.4053, 0.9854, 0.3197], ["O", 0.1254, 0.2329, 0.3913], ["O", 0.696, 0.558, 0.9574], ["Dy", 0.5075, 0.1339, 0.0774], ["O", 0.4907, 0.6385, 0.1483], ["O", 0.0403, 0.7035, 0.3122], ["O", 0.8752, 0.126, 0.0456], ["O", 0.6509, 0.2781, 0.0133], ["O", 0.9508, 0.6171, 0.0582], ["O", 0.3264, 0.0663, 0.4841], ["O", 0.3826, 0.0498, 0.9193], ["Dy", 0.7791, 0.2737, 0.1758], ["Er", 0.0391, 0.5218, 0.2055], ["Er", 0.0874, 0.7854, 0.1403], ["O", 0.1899, 0.7189, 0.5872], ["O", 0.1848, 0.9362, 0.2368], ["O", 0.4483, 0.652, 0.649], ["O", 0.4124, 0.2857, 0.004], ["Er", 0.7715, 0.9777, 0.1381], ["O", 0.7339, 0.7163, 0.4057], ["Dy", 0.8644, 0.4575, 0.9507], ["Er", 0.5698, 0.6125, 0.8093], ["O", 0.873, 0.4211, 0.6159], ["O", 0.9183, 0.8755, 0.0687], ["O", 0.4167, 0.4293, 0.2278], ["Er", 0.7113, 0.3033, 0.6359], ["Dy", 0.0486, 0.07, 0.3031], ["O", 0.1468, 0.1612, 0.1625], ["Er", 0.3482, 0.6126, 0.276], ["Dy", 0.99, 0.9569, 0.9143], ["Dy", 0.247, 0.0184, 0.0671], ["O", 0.3886, 0.3534, 0.4615], ["Dy", 0.9103, 0.8148, 0.4133], ["Er", 0.4706, 0.3007, 0.8245], ["O", 0.5131, 0.6105, 0.3976], ["Dy", 0.54, 0.3065, 0.3463], ["O", 0.1064, 0.1752, 0.6696], ["O", 0.817, 0.9274, 0.5482], ["Er", 0.9598, 0.3168, 0.4536], ["Er", 0.5161, 0.9354, 0.8348], ["O", 0.2002, 0.5025, 0.3336], ["O", 0.1511, 0.873, 0.9891], ["O", 0.8824, 0.2011, 0.3203], ["O", 0.5857, 0.9141, 0.6633], ["Er", 0.8058, 0.7294, 0.9921], ["Dy", 0.6513, 0.619, 0.2606], ["O", 0.565, 0.9583, 0.43], ["O", 0.4093, 0.1748, 0.249], ["Dy", 0.2588, 0.3143, 0.2548], ["O", 0.607, 0.1911, 0.4997], ["Dy", 0.5181, 0.7963, 0.0567], ["Dy", 0.0124, 0.3387, 0.7231], ["Er", 0.4957, 0.0737, 0.5945], ["Dy", 0.7474, 0.1499, 0.8888], ["Dy", 0.7932, 0.5655, 0.5226], ["Dy", 0.0998, 0.5772, 0.4757], ["O", 0.1635, 0.3994, 0.1111], ["O", 0.4301, 0.9464, 0.1336], ["O", 0.06, 0.4093, 0.8946], ["O", 0.1159, 0.4077, 0.574], ["Dy", 0.2386, 0.0661, 0.7784], ["O", 0.8663, 0.9621, 0.301], ["O", 0.1236, 0.1072, 0.9244], ["Er", 0.3143, 0.7342, 0.7403], ["O", 0.8585, 0.1851, 0.559], ["O", 0.9374, 0.4859, 0.3764], ["O", 0.1775, 0.6324, 0.822], ["O", 0.0545, 0.9628, 0.4705], ["Dy", 0.0448, 0.7291, 0.7269], ["O", 0.6816, 0.6672, 0.6438], ["O", 0.8381, 0.3055, 0.8176], ["O", 0.345, 0.9229, 0.6873], ["O", 0.0876, 0.9216, 0.7335], ["Er", 0.9628, 0.0383, 0.628], ["O", 0.9475, 0.6864, 0.5638], ["O", 0.6552, 0.4213, 0.4864], ["Er", 0.5541, 0.7792, 0.5036], ["O", 0.5997, 0.1677, 0.7542], ["O", 0.8503, 0.016, 0.7853], ["O", 0.2124, 0.6394, 0.1259], ["O", 0.6338, 0.0092, 0.9856], ["O", 0.9003, 0.7749, 0.8355]]}, "run_times": ["r²SCAN and HSE06 on the channel's crystal in our DFT code (8 atoms): 8 s on 16 vCPUs (Intel Xeon).", "melt, quench and vibrations of the glass with PET-MAD, 6 runs (100 atoms): 911 to 1,577 s each on 4 vCPUs (AMD EPYC, Intel Xeon).", "r²SCAN relaxation of the glass in our DFT code, 6 runs (100 atoms): 130 to 824 s each on 16 vCPUs (Intel Xeon).", "levels of the glass in our DFT code, once with HSE06 and twice with dielectric-dependent PBE0, 6 runs (100 atoms): 426 to 538 s each on 16 vCPUs (Intel Xeon).", "melt and quench of the insulator on the channel with PET-MAD, 10 runs (275 atoms): 798 to 2,029 s each on 16 vCPUs (AMD EPYC, Intel Xeon).", "r²SCAN relaxation of the stack in our DFT code, 10 runs (371 atoms): 338 to 924 s each on 16 vCPUs (Intel Xeon)."]}